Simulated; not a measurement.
{"formula": "CsLiSO4", "space_group": "Pnma", "property": "dielectric response", "method": {"name": "r²SCAN perturbation theory, at 0 K", "program": "dft", "known_error": "In our tests against measurements, in r²SCAN, electronic permittivities of main-group and closed-shell compounds were typically 4% too high (65 crystals)."}, "notes": ["The indices and the reflectance, at normal incidence, hold well below the gap and above the vibrations, and the polarisability is by Clausius and Mossotti's relation. A single permittivity is a mean over directions, and the single index and the reflectance follow from the mean electronic permittivity. The principal indices are listed lowest first, and the birefringence is their spread.", "Tensors have x along a and y in the plane of a and b, and a Born tensor is that of the atom at its site's listed position, with a row for each direction of the field. An element's sites are numbered in the structure's order.", "The listed frequencies are harmonic, at Γ and transverse, with each degenerate set given once, and a negative one is imaginary. Stability away from Γ wasn't calculated.", "The remaining notes are on the crystal's structure and ground state.", "The gap in r²SCAN is typically 20 to 30% too narrow, by our tests."], "structure": {"cell": {"a": 8.659, "b": 5.456, "c": 9.567}, "sites": [["Cs", "4c", 0.0034, 0.25, 0.2184], ["Li", "4c", 0.3204, 0.25, 0.9171], ["S", "4c", 0.2091, 0.25, 0.5798], ["O", "4c", 0.0391, 0.25, 0.5783], ["O", "4c", 0.2653, 0.25, 0.7255], ["O", "8d", 0.2316, 0.5291, 0.0071]], "relaxed_in": "r²SCAN", "starting_structure": "a measured one from the Crystallography Open Database"}, "values": {"static_permittivity": null, "electronic_permittivity": 2.34, "ionic_permittivity": null, "refractive_index": 1.53, "principal_refractive_indices": [1.525, 1.53, 1.53], "birefringence": 0.005, "reflectance_below_the_gap": 0.044, "electronic_polarisability_Å3_per_formula_unit": 8.31, "static_permittivity_tensor": null, "electronic_permittivity_tensor": [[2.34, 0, 0], [0, 2.33, 0], [0, 0, 2.34]], "born_charges_e": [{"site": "Cs", "mean": 1.33, "tensor": [[1.29, 0, 0], [0, 1.34, 0], [0.01, 0, 1.36]]}, {"site": "Li", "mean": 1.16, "tensor": [[1.1, 0, 0.09], [0, 1.17, 0], [-0.02, 0, 1.2]]}, {"site": "S", "mean": 3.36, "tensor": [[3.4, 0, 0.16], [0, 3.31, 0], [0, 0, 3.35]]}, {"site": "O1", "mean": -1.45, "tensor": [[-2.32, 0, -0.02], [0, -1.02, 0], [0.01, 0, -1.01]]}, {"site": "O2", "mean": -1.47, "tensor": [[-1.15, 0, -0.55], [0, -1.08, 0], [-0.46, 0, -2.2]]}, {"site": "O3", "mean": -1.46, "tensor": [[-1.17, -0.27, -0.14], [-0.29, -1.86, -0.43], [-0.17, -0.44, -1.35]]}], "infrared_active_frequencies_cm-1": [-39, 50, 54, 62, 72, 76, 83, 107, 111, 120, 170, 403, 409, 413, 427, 433, 464, 466, 469, 609, 620, 620, 631, 639, 1023, 1025, 1104, 1124, 1140, 1183, 1195], "permittivity_that_each_adds": null, "other_optical_frequencies_cm-1": [-40, 37, 41, 42, 46, 50, 56, 59, 60, 64, 64, 69, 88, 91, 110, 117, 124, 128, 135, 140, 141, 188, 391, 397, 404, 410, 415, 423, 436, 444, 448, 464, 473, 474, 608, 608, 610, 613, 621, 656, 665, 1019, 1022, 1106, 1108, 1109, 1129, 1165, 1166, 1203], "highest_polar_longitudinal_frequency_cm-1": 1224}, "ground_state": {"method": "r²SCAN", "program": "dft", "energy_above_hull_meV_per_atom": 0, "magnetic_order": "none"}, "notes_on_the_results": {"notes": ["The static permittivity is too unsure to count as a result. A vibration at Γ is imaginary, at 40i cm⁻¹, so in r²SCAN the crystal would distort, unless zero-point motion or heat holds it. The ions' response holds only at a minimum. Moving the atoms along the vibration at 40i cm⁻¹ would lower the space group to P2_1/c. From the electrons and the real vibrations alone, the static permittivity would be 6.24 along a, 6.54 along b and 6.59 along c, with a mean of 6.46.", "The lowest optical vibration's kinetic energy is 96% O, and the highest one's 57% O and 43% S.", "By site, the lowest vibration's kinetic energy is 53% O3 and 43% O2.", "The structure's symmetry forbids piezoelectricity."]}, "run_times": {"this_property": ["r²SCAN DFPT Γ-point phonons, permittivity and Born charges with their ground state (28 atoms, 24 k-points, further k-points of its own for the field's response): 76 s on 16 vCPUs (AMD EPYC)."]}}